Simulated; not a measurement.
{"formula": "NaSn2SbBr8", "space_group": "P2/m", "property": "Mössbauer parameters", "of": {"nucleus": "119Sn"}, "method": {"name": "r²SCAN+rVV10", "program": "dft", "known_error": "In our tests its isomer shifts missed 27 measured ones by 0.12 mm/s on average, and its splittings were typically a quarter off, and too large for tin(II)."}, "notes": ["The parameters are for atoms at rest. Velocities are for the γ ray of 23.87 keV. The splitting has the sign of eQVzz, for the excited level's tabulated quadrupole moment Q of −132 mb (Stone, IAEA, INDC(NDS)-0833, 2021).", "The isomer shift is against CaSnO₃ or SnO₂, from the density at the nucleus by a straight line that is fitted to the measured shifts of 27 sites. How well it ranks similar crystals hasn't been tested.", "Spin–orbit coupling is left out, which can move the gradients at and beside Sn and Sb. In our tests it moved some heavy elements' by next to nothing, and Bi's in Bi₂Se₃ by over half.", "The remaining notes are on the crystal's structure and ground state.", "The gap of a halide in r²SCAN+rVV10 is typically 25 to 35% too narrow, by our tests.", "With spin–orbit coupling a gap in r²SCAN+rVV10 is usually too narrow, so it needn't be nearer the real one than the gap without."], "structure": {"cell": {"a": 6.662, "b": 8.427, "c": 7.078, "beta": 91.3}, "sites": [["Na", "1a", 0, 0, 0], ["Sn", "2l", 0.5, 0.2473, 0.5], ["Sb", "1b", 0, 0.5, 0], ["Br", "2m", 0.2583, 0, 0.6504], ["Br", "2n", 0.2246, 0.5, 0.6707], ["Br", "4o", 0.2478, 0.2572, 0.1478]], "relaxed_in": "r²SCAN+rVV10", "starting_structure": "a calculated one from the Alexandria database"}, "values": {"sites": {"Sn": {"isomer_shift_mm_per_s": 4.13, "quadrupole_splitting_mm_per_s": 0.29, "Vzz_1e21_V_per_m2": -3.31, "asymmetry": 0.64, "Vzz_axis": "along b"}}}, "ground_state": {"method": "r²SCAN+rVV10", "program": "dft", "energy_above_hull_meV_per_atom": 42, "magnetic_order": "none"}, "notes_on_the_results": {"notes": ["By Löwdin's projections, Sn's valence shell holds 1.94 s and 1.44 p electrons, of which the p orbital along the axis of Vzz holds 0.50 electrons, and the two across it 0.47 each on average. These counts move charge from anions to cations, so they compare only between sites with like neighbours, and to about 0.03 electron. In our tests an imbalance of under 0.2 electron followed the gradient poorly. In a few test crystals an s electron was worth about +3.6 mm/s of shift, and a p electron −0.4."]}, "run_times": {"this_property": ["r²SCAN+rVV10 single point with electric field gradients (12 atoms, 96 k-points): 8 s on 16 vCPUs (Intel Xeon).", "r²SCAN+rVV10 single point (12 atoms, 96 k-points): 14 s on 16 vCPUs (Intel Xeon).", "Together these used 5.9 vCPU-minutes."]}}